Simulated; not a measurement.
{"fragment": "SiH2Cl2", "formula": "SiH2Cl2", "covered_by": "CH3O*, 12 in the cell, or 7.8 a nm²", "face": "NbSi₂(10-12)", "about": "Part of a network of reactions for the thermal atomic layer deposition of NbSi2 on itself. The slab was cut from the crystal at rev-vdW-DF2's lattice (a = 4.810, c = 6.607 Å), and is 7.6 Å thick, with its lowest 52% of atoms held and Si outermost. In rev-vdW-DF2 it had the lowest surface energy, by only 1 to 3%, of 24 endings of 6 low-index faces that aren't polar, each in its smallest cell, at chemical potentials midway between those of the film's equilibria with its two neighbouring solids. In rev-vdW-DF2's tests of this slab with Cl, CO and an adatom, a finer k-mesh than the energies' moved an energy of adsorption by up to 0.006 eV (0.5%), a wider cell (where the site was the same) by 0.01 eV (1.0%), and more held layers by 0.03 eV (2.5%), where the percentages are of those energies' mean size.", "method": "Plane-wave PAW DFT in our DFT code. rev-vdW-DF2 made the structures and vibrations, from starts that learned potentials proposed, and r²SCAN+rVV10, optB88-vdW and RPBE are single points on those structures. optB88-vdW is close kin to rev-vdW-DF2, so their agreement shows little. RPBE has no dispersion, so it binds large fragments too weakly, to the slab and to each other. A star marks what is adsorbed. Energies are electronic, with no zero-point energy unless they say so. PET-MAD ran with D3 dispersion. The slab is Nb27Si60, with its lowest 45 atoms held, in a cell of 1.53 nm² by 30 Å, with a dipole correction. Its k-mesh is 2×2 shifted for structures and 3×3 shifted for energies, which are extrapolated from a Gaussian smearing of 0.2 eV. Each energy had a search for lower electronic states. rev-vdW-DF2's also tested for a magnet, and the other methods have spin only where it found one. In a bond or a structure the slab's atoms are marked (s) and the layer's (l), and z is from the slab's highest atom under the layer alone. Atoms count as bonded within 1.22 times the sum of their covalent radii plus 0.1 Å, and hollows of different stacking aren't told apart. Wavenumbers are with the slab held still, so by the reduced mass the stretch of a bond to one of its atoms is too low, by up to about half where that atom is much the lighter. The layer is held still too, so the stretch of a heavy atom's bond to one of its light atoms can be several times too low. The layer's copies are spectators, and whatever the equation names is added to them. Every structure has that same count, which stay whole on the slab but are arranged anew, and its energy is taken against the layer alone, as its own search arranged it, which needn't be the lowest way. What is added can squeeze the spectators into the rest of a small cell, which can cost more than on a wide face at this coverage. Only a metal atom that is added, bare or in a complex, may bond to spectators, and not if one of its ligands is their like. Any other bond to one counts as another species, and so as another step. Whether such a layer would form, or last at a process's temperature, isn't tested here.", "the_layer_alone_in_rev-vdW-DF2": {"copies_by_their_bonds": {"O to 1 Nb and 1 Si": 9, "O to 1 Si": 3}, "it_rebuilds_the_face": "It moves atoms of the slab by up to about 1.1 Å."}, "known_errors": ["Against 9 binding energies of H, O and small molecules on Ru, Rh and Ir, derived from measurements, the mean absolute error was 0.33 eV (29% of the mean size) in rev-vdW-DF2, 0.49 (43%) in r²SCAN+rVV10, 0.33 (29%) in optB88-vdW and 0.29 (25%) in RPBE. In rev-vdW-DF2, all of them were too strong. RPBE's error is mostly that of NH₃ and two alkanes, which it binds too weakly or not at all. In rev-vdW-DF2, 7 differences between them of over 0.2 eV (0.61 on average) were 25% off, and 100% had the right sign. So rev-vdW-DF2 missed our pass mark (0.2 eV and 25%, with differences under 50% off and 85% right in sign). Trends between faces are barely tested. No measured case had a halogen, a precursor or a large ligand, or was on Mo or a compound.", "That check is of clean faces. Among spectators only two values were checked, water's binding among O on Ru and CO's barrier to burning among O on Rh (with 0.44 of a layer, against the measured 0.5), and the mean absolute error was 0.18 eV (20% of the mean size) in rev-vdW-DF2, 0.33 (37%) in r²SCAN+rVV10, 0.18 (21%) in optB88-vdW and 0.27 (30%) in RPBE. These are too few for a pass.", "A lower arrangement may exist. A fragment that is no step's reactant has seldom had such a start.", "Of 161 random states and tops on covered faces, a search twice as long from another seed found one lower by over 0.1 eV for 29 (18%), by 1.12 eV at most, and only a higher one for 25. It found one for 1 of the 2 that had none.", "In 14 random cases with no spin in the narrower cells, VASP's r²SCAN+rVV10 gave the saddles' heights over their two ends within 0.008 eV of this program's on average (1.0% of their mean size), and 0.04 eV at worst."], "search": "The learned potential PET-MAD relaxed 112 starts, and then 64 changes to the lowest. The starts brought the free molecule down onto the layer or into a hole in it, or took its poses from the clean face, so a lower form may lie behind a barrier. Some were set aside, as it broke up (29 starts); it bonded to a spectator (2 starts); one of the slab's atoms left its site (1 start); a spectator rose out of contact with the slab (1 start). Another learned potential relaxed the lowest again. DFT relaxed 5 of the proposed structures.", "reaction": "SiH2Cl2(g) → SiH2Cl2*", "its_energy_eV": {"covered": {"rev-vdW-DF2": -0.28, "r²SCAN+rVV10": -0.29, "optB88-vdW": -0.4, "RPBE": 0.14, "range": "0.54 eV, 195% of their mean size (0.12 eV without RPBE)", "signs": "differ, but only by RPBE's"}, "clean": {"rev-vdW-DF2": -0.94, "r²SCAN+rVV10": -0.94, "optB88-vdW": -0.79, "RPBE": -0.02}}, "rise_from_the_clean_face_eV": {"rev-vdW-DF2": 0.66, "r²SCAN+rVV10": 0.65, "optB88-vdW": 0.39, "RPBE": 0.16, "range": "0.50 eV, 108% of their mean size (0.27 eV without RPBE)", "signs": "agree"}, "in_rev-vdW-DF2": {"bonded": "it lies clear of the slab", "bonded_on_the_clean_face": "Si to 2 Nb and 1 Si; H to 1 Nb (×2)", "bonds_to_the_slab_Å": "none, and the nearest contact is 4.99 Å", "own_bonds_Å": {"Cl1–Si2": 2.06, "Si2–H3": 1.48, "Si2–H4": 1.48, "Si2–Cl5": 2.06}, "bader_charge_e": 0.0, "bader_charges_e": {"Cl1": -0.74, "Si2": 2.75, "H3": -0.63, "H4": -0.63, "Cl5": -0.74}, "work_function_eV": {"the_layer_alone": 2.75, "with_it": 2.69}, "wavenumbers_cm-1": "17 20 28 41 43 65 177 499 556 575 689 840 924 2196 2214", "to_the_nearest_spectators_Å": ["H3–H(l) 2.97", "Cl1–H(l) 3.06", "Cl1–H(l) 3.15"], "structure_Å": "Cl1 0.00 0.00 4.53; Si2 1.97 0.16 5.09; H3 2.78 -0.68 4.18; H4 2.09 -0.24 6.51; Cl5 2.61 2.11 4.91; H(l) 3.80 -2.18 1.82; H(l) 0.87 0.97 1.77; H(l) -1.66 -0.91 2.02"}, "notes": ["SiH2Cl2* is bound differently on the clean face (Si to 2 Nb and 1 Si; H to 1 Nb (×2)), so the two faces' values are of unlike states."], "doubts": ["Some of these results are doubtful; see the notes after them."], "notes_on_the_results": {"doubts": ["SiH2Cl2*, with the layer, moves an atom of the slab by about 1.07 Å, so it doesn't simply lie on the face as that was cut.", "In rev-vdW-DF2 1 of 5 starts of SiH2Cl2* didn't stay as they were. The lowest of those became SiHCl2* + H*, 1.68 eV above the given state, which may be short-lived.", "On PET-MAD 32 of 112 starts of SiH2Cl2* broke up, so it may split where it reaches the slab, as most of those starts put it in a ready hole in the layer. Its state is only the lowest that stayed whole.", "In rev-vdW-DF2 1 of 3 starts of SiH2Cl2* on the clean face didn't stay as they were. The lowest of those became SiHCl2* + H*, 0.22 eV above the given state, which may be short-lived."]}, "run_times": ["a search for a fragment's layers with the learned potential PET-MAD (197 atoms): 9,747 s on 16 vCPUs (AMD EPYC).", "anneals by molecular dynamics, and relaxations with a learned potential, and not DFT (147 atoms): 68 s on one shared H100.", "relaxations with a learned potential, and not DFT, 2 runs (147 to 152 atoms): 2 s each on one shared H100.", "rev-vdW-DF2 relaxation of a slab in our DFT code, 9 runs (147 to 152 atoms): 166 to 774 s each on 16 vCPUs (AMD EPYC, Intel Xeon).", "rev-vdW-DF2 single point on a slab in our DFT code, with a search for lower electronic states, 7 runs (147 to 152 atoms): 33 to 600 s each on 16 vCPUs (AMD EPYC, Intel Xeon).", "a search for a fragment's poses with the learned potential PET-MAD (92 atoms): 770 s on 16 vCPUs (AMD EPYC).", "a search for a fragment's poses among spectators with the learned potential PET-MAD (152 atoms): 3,903 s on 16 vCPUs (Intel Xeon).", "r²SCAN+rVV10 single point on a slab in our DFT code, with a search for lower electronic states, 4 runs (147 to 152 atoms): 248 to 714 s each on 16 vCPUs (AMD EPYC, Intel Xeon).", "optB88-vdW single point on a slab in our DFT code, with a search for lower electronic states, 4 runs (147 to 152 atoms): 63 to 144 s each on 16 vCPUs (AMD EPYC, Intel Xeon).", "RPBE single point on a slab in our DFT code, with a search for lower electronic states, 4 runs (147 to 152 atoms): 59 to 151 s each on 16 vCPUs (AMD EPYC, Intel Xeon).", "rev-vdW-DF2 force constants of an adsorbate by finite differences in our DFT code (152 atoms): 1,142 s on 16 vCPUs (Intel Xeon).", "rev-vdW-DF2 relaxation with a molecule's height held in our DFT code, with the learned potential PET-MAD choosing the steps, 2 runs (152 atoms): 215 to 318 s each on 16 vCPUs (AMD EPYC)."]}